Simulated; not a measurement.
{"formula": "NaVF4", "space_group": "P2_1/c", "property": "Bader charges", "method": {"name": "r²SCAN+U (U = 1 eV on V), with Bader's analysis of the density", "program": "our DFT code", "known_error": "In our tests on over 100 crystals, our DFT code's and VASP's mean charges of an element differed by 0.01 e in the median, and by about 0.3 e at most, in perchlorates, where our DFT code's match a calculation with all the electrons."}, "notes": ["A Bader charge is not an oxidation state: in a salt it's usually smaller, and in an alloy it also counts how the atoms share the space.", "Our own script averages the atoms' charges, and gives any maximum of the density on a bond between two like atoms of a non-metal or metalloid to those atoms.", "The remaining notes are on the crystal's structure and ground state.", "In our tests on five chlorides and bromides, the gap in r²SCAN with a U was up to 1.5 eV too narrow. We have tested no fluoride, whose gap may be several eV too narrow.", "r²SCAN+U can choose the wrong magnetic order, or give one to a crystal that really has none."], "structure": {"cell": {"a": 7.836, "b": 5.285, "c": 7.549, "beta": 100.88}, "sites": [["Na", "4e", 0.1413, 0.216, 0.3839], ["V", "4e", 0.3281, 0.7421, 0.1978], ["F", "4e", 0.1254, 0.545, 0.1887], ["F", "4e", 0.1931, 0.0243, 0.1178], ["F", "4e", 0.3271, 0.6274, 0.9464], ["F", "4e", 0.4572, 0.066, 0.7969]], "relaxed_in": "r²SCAN+U (U = 1 eV on V)", "starting_structure": "a calculated one from the Materials Project"}, "values": {"mean_charges_e": {"Na": 0.91, "V": 2.13, "F": -0.76}, "mean_basin_volumes_Å3": {"Na": 8.4, "V": 7.8, "F": 15.1}}, "ground_state": {"method": "r²SCAN+U", "program": "our DFT code", "energy_above_hull_meV_per_atom": 0, "magnetic_order": "antiferromagnetic"}, "run_times": {"this_property": ["Our DFT code, r²SCAN+U single point with Bader charges (24 atoms, 120 k-points, spin-polarised): 69 s on 16 vCPUs (AMD EPYC)."]}}